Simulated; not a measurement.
{"formula": "PtS2Cl8", "space_group": "P2_1/c", "property": "orbital make-up of the electronic states", "method": {"name": "r²SCAN+rVV10, with Löwdin's projections of the states", "program": "our DFT code", "known_error": "In our tests on 61 crystals, our DFT code and VASP agreed within 0.05 eV on a centre and 1 point on a share nine times in ten, but another choice of orbitals often changes a share by 10 to 60% of itself, and typically moves a centre by 0.1 eV, or by 0.3 for an early metal's d and 0.7 for a metal's p."}, "notes": ["Our DFT code projects the states on free atoms' orbitals, made orthogonal by Löwdin's method, and our own script averages over energy, so counts and shares are approximate.", "A shell's centre is the mean energy of the middle 80% of its filled states, over all its element's atoms, and its marks are the means around their 10% and 90% points. Its count includes its share of the bonds, so a formally empty shell has one too.", "Energies are from the valence-band top, and states are counted down to −12 eV, or −17 for S 3p and Cl 3p. A shell may have gaps between its marks, so its centre is a mean and needn't be a level. Weight in a distant band can pull a mark far out, and the centre too.", "The shares of the highest filled and the lowest empty state are means over any states that are degenerate with them. Those within 0.3 eV can differ, since a flatter band nearby can outweigh that state.", "The rest of the states lies in shells that aren't named, such as most elements' outer s, or in no orbital, as between the atoms. Most metals' empty p shells aren't projected on, so their neighbours' counts and shares take in part of that weight.", "These states are calculated without spin–orbit coupling, which would split Pt 5d.", "The remaining notes are on the crystal's structure and ground state.", "In a crystal of molecules, the gap in r²SCAN+rVV10 was typically 35 to 45% narrower than by G₀W₀ in our tests."], "structure": {"cell": {"a": 6.214, "b": 7.058, "c": 12.343, "beta": 99.45}, "sites": [["Pt", "2a", 0, 0, 0], ["S", "4e", 0.2995, 0.2098, 0.0211], ["Cl", "4e", 0.1661, 0.6035, 0.3543], ["Cl", "4e", 0.2191, 0.0754, 0.415], ["Cl", "4e", 0.2555, 0.6683, 0.6226], ["Cl", "4e", 0.3044, 0.1635, 0.6668]], "relaxed_in": "r²SCAN+rVV10", "starting_structure": "a measured one from the Crystallography Open Database"}, "values": {"filled_shells": {"Pt 5d": {"electrons_per_atom": 8.1, "centre_eV": -3.56, "lower_mark_eV": -5.6, "upper_mark_eV": -0.4}, "S 3p": {"electrons_per_atom": 3.5, "centre_eV": null, "lower_mark_eV": null, "upper_mark_eV": -0.8}, "Cl 3p": {"electrons_per_atom": 5.2, "centre_eV": -2.27, "lower_mark_eV": -5.6, "upper_mark_eV": -0.4}}, "shares_within_0.3_eV_of_the_valence_band_top_percent": {"Cl 3p": 74, "Pt 5d": 16, "S 3p": 9, "the rest": 1}, "shares_within_0.3_eV_of_the_conduction_band_bottom_percent": {"Cl 3p": 35, "Pt 5d": 30, "S 3p": 25, "the rest": 9}, "shares_of_the_highest_filled_state_percent": {"Cl 3p": 66, "S 3p": 18, "Pt 5d": 15, "the rest": 1}, "shares_of_the_lowest_empty_state_percent": {"Pt 5d": 31, "S 3p": 30, "Cl 3p": 29, "the rest": 10}}, "ground_state": {"method": "r²SCAN+rVV10", "program": "our DFT code", "energy_above_hull_meV_per_atom": 0, "magnetic_order": "none"}, "notes_on_the_results": {"notes": ["Part of S 3p lies far down, among the s bands, which pull its lower mark down to −10.7 eV, and can pull its centre too, which comes out at −5.15 eV, so neither is given as a value."]}, "run_times": {"this_property": ["Our DFT code, r²SCAN+rVV10 single point with density of states (22 atoms, 48 k-points, 360-point k-mesh for the density of states): 50 s on 16 vCPUs (AMD EPYC)."]}}